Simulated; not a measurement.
{"property": "XPS core-level shifts at a defect", "host": "wurtzite GaN", "formula": "GaN", "space_group": "P6_3mc", "defect": "Mg on a site of Ga next to S on a site of N", "symbol": "Mg_Ga–S_N(0)", "charge": 0, "series": ["Core-level shifts of S in wurtzite GaN", "Core-level shifts of Mg in wurtzite GaN", "Core-level shifts of the host's atoms around a guest on a site of Ga next to S on a site of N in wurtzite GaN"], "method": "Every value is calculated by DFT, and not measured, in the plane-wave PAW program VASP 6.6.1. The cell has 156 sites, on a lattice from r²SCAN in our DFT code, with one mean-value k-point, a cutoff of 410 eV, a finer grid for the density than usual and the PAW files Ga_d_GW, Mg_GW, N and S_GW. The start is the lowest state of this charge in an earlier search of many sites, shapes and spins, in r²SCAN and HSE06. Its relaxation is in the meta-GGA r²SCAN, as a closed shell. That state's bonds, charges and core levels are used to choose at most three atoms, within 5.5 Å of the defect. On that structure, r²SCAN, the screened hybrid HSE06 and the GGA PBEsol give each one's binding energy as the difference of two total energies (ΔSCF), without and with a whole core hole. Its electron leaves the cell, the valence electrons relax, and the atoms and the other core electrons are held. The hole has no spin, and there is no spin–orbit coupling. Such an energy holds a constant of the PAW file, so only its shift is given, from a reference in the same supercell. Our own code aligns each cell with the perfect one by its far atoms' core levels, and takes out the potential of a charged defect's images, as Kumagai and Oba's point charges (Phys. Rev. B 89, 195205) in the crystal's calculated static permittivity. Bader charges are from critic2, with the smooth valence density summed in the whole density's basins, so they can differ from all-electron ones. The warm-ups start from neutral atoms' density, which in a charged cell draws a harmless warning from VASP's mixer (BRMIX).", "definitions": "A positive shift is to a higher binding energy. It's that between two peaks of one sample, with one Fermi level, in the limit of few defects. A defect that moves the Fermi level also moves all the peaks together, which isn't counted. A charged defect's own potential is counted, with no screening by free carriers or by a nearby defect of the other sign. The initial-state part is from the Kohn–Sham core level in the ground state, and the screening part is the rest, which is negative where the electrons screen the hole better than at the reference. The final state is the one that an SCF with a closed shell reached, and there are no satellites, widths or intensities. Few atoms lie beside a dilute defect, so a shift doesn't show that its peak could be seen. A small v is a vacancy.", "lab_check": "This method missed its lab check, whose mark was a mean miss of 25%. On 36 shifts of a host's atom with one or two known bonds changed, r²SCAN's mean miss was 0.63 eV, or 56% of the measured shifts' mean size (59% in HSE06 and 52% in PBEsol). Of the 34 that were measured at 0.3 eV or more, it gave 33 the right sign and 1 almost no shift, but it gave the smaller shift of Si–H in silicon the wrong sign. All are lines of O, C, Si, Ge or As, so no metal's line was checked, and none was measured at a lone defect in a bulk crystal. They are of the same bond at a surface, at an interface or in a film, where its strain, screening and charge differ. Our shift was too large in 13 of the 14 where our defect was charged (mostly O–H), and too small in 15 of the 22 where it was neutral. On 6 shifts between two forms of a guest, mostly in heavily doped or implanted samples, r²SCAN's mean miss was 2.55 eV (89%), with every sign right. Most of that miss is from two shifts in SiO₂ between forms of opposite charge, which it made about 2.5 times too large.", "known_error": "In our tests in r²SCAN, a cell about twice as large moved 35 shifts at 16 charged defects by a mean 0.02 eV (1.5% of their mean size) and at most 0.08, and 12 shifts at 6 neutral ones by a mean 0.04 eV (6%) and at most 0.15, at a deep defect in silicon. A cutoff of 600 eV with harder PAW files for the light elements moved 20 shifts by a mean 0.01 eV (0.7%). Like atoms' core levels in the perfect cells differ by up to 0.04 eV, and mostly by under 0.01, so a shift of under 0.1 eV means little. Searching 61 defects again, with three times the random moves, found a lower state at 7 of their 183 stable charges (4%).", "notes": ["In our tests on a few gas molecules, the frozen core of this PAW file for S made S 2p shifts about 6% larger than all-electron ΔSCF's in PySCF.", "In our test on one pair of gas molecules, the frozen core of this PAW file for Mg made the Mg 2p shift 13% larger than all-electron ΔSCF's in PySCF."], "lines": [{"line": "S 2p", "atom": "S1", "which": "the defect's own S", "neighbours_in_r²SCAN": "3 Ga at 2.23 to 2.24 Å and 1 Mg at 2.36 Å", "Bader_charge_in_r²SCAN_e": -1.1, "against": "the line of S_N(+1) in the same crystal", "shift_eV": {"r²SCAN": -0.73, "HSE06": -0.75, "PBEsol": -0.71}, "agreement_between_methods": "The three methods agree on the sign. They span 0.04 eV, or 5% of their mean size.", "parts_in_r²SCAN_eV": {"initial_state": -0.82, "screening": 0.09}, "alignment_and_images_included_in_r²SCAN_eV": -0.36, "reference_sites_in_r²SCAN": [{"neighbours": "4 Ga at 2.25 to 2.27 Å", "Bader_charge_e": -1.02}]}, {"line": "Mg 2p", "atom": "Mg2", "which": "the defect's own Mg", "neighbours_in_r²SCAN": "3 N at 1.99 Å and 1 S at 2.36 Å", "Bader_charge_in_r²SCAN_e": 1.61, "against": "the line of Mg_Ga(-1) in the same crystal", "shift_eV": {"r²SCAN": 0.66, "HSE06": 0.67, "PBEsol": 0.62}, "agreement_between_methods": "The three methods agree on the sign. They span 0.05 eV, or 8% of their mean size.", "parts_in_r²SCAN_eV": {"initial_state": 0.72, "screening": -0.06}, "alignment_and_images_included_in_r²SCAN_eV": 0.4, "reference_sites_in_r²SCAN": [{"neighbours": "4 N at 2.03 to 2.04 Å", "Bader_charge_e": 1.62}]}, {"line": "Ga 2p", "atom": "Ga7", "which": "the Ga whose bonds the defect changes most, or one of several such, which is on or near a site of its own, 2.2 Å from the nearest part of the defect", "neighbours_in_r²SCAN": "3 N at 1.91 to 1.92 Å and 1 S at 2.23 Å", "Bader_charge_in_r²SCAN_e": 1.55, "against": "the line of Ga in the perfect crystal", "shift_eV": {"r²SCAN": 0.34, "HSE06": 0.34, "PBEsol": 0.32}, "agreement_between_methods": "The three methods agree on the sign. They span 0.02 eV, or 6% of their mean size.", "parts_in_r²SCAN_eV": {"initial_state": 0.45, "screening": -0.11}, "alignment_and_images_included_in_r²SCAN_eV": 0.04, "reference_sites_in_r²SCAN": [{"neighbours": "4 N at 1.95 Å", "Bader_charge_e": 1.61}]}], "structure_in_r²SCAN": {"shape": "One S lies on a 4-fold site of N, with 3 Ga at 2.23 to 2.24 Å and 1 Mg at 2.36 Å. One Mg lies 0.47 Å from a 4-fold site of Ga, with 3 N at 1.99 Å and 1 S at 2.36 Å. Those two atoms are 2.36 Å apart.", "largest_force_eV_per_Å": 0.03, "triplet_above_the_closed_shell_at_this_structure_and_k_point_eV": 3.15, "nearest_and_most_shifted_atoms": {"columns": "atom, x, y and z (Å from the defect's middle), Bader charge (e), and initial-state shift (eV; Ga 2p, Mg 2p, N 1s and S 2p) from its own site in the perfect crystal, or for one of the defect's own atoms from its reference", "rows": ["S1 -0.002 -0.001 1.178 -1.10 -0.82", "Mg2 0.002 0.001 -1.178 +1.61 +0.72", "N3 1.716 -0.987 -1.421 -1.73 -0.85", "N4 0.003 1.980 -1.421 -1.73 -0.84", "N5 -1.713 -0.985 -1.424 -1.73 -0.85", "Ga6 0.000 2.090 1.965 +1.55 +0.45", "Ga7 -1.816 -1.044 1.965 +1.55 +0.45", "Ga8 1.811 -1.044 1.965 +1.55 +0.45", "N9 0.005 0.004 -3.891 -1.65 +0.08", "Ga10 -1.640 -0.944 -3.338 +1.60 -0.14", "Ga11 1.647 -0.948 -3.335 +1.60 -0.14", "Ga12 0.006 1.902 -3.334 +1.60 -0.14", "Ga13 1.611 -2.755 -0.726 +1.62 -0.16", "Ga14 1.585 2.772 -0.723 +1.62 -0.16", "Ga15 -1.612 -2.752 -0.728 +1.62 -0.16", "Ga16 -1.579 2.774 -0.725 +1.62 -0.15", "Ga17 -0.002 -0.001 4.450 +1.63 +0.20"]}, "references": {"Mg_Ga(-1)": "One Mg lies on a 4-fold site of Ga, with 4 N at 2.03 to 2.04 Å.", "S_N(+1)": "One S lies on a 4-fold site of N, with 4 Ga at 2.25 to 2.27 Å."}, "primitive_cell_Å": ["3.1839 0.0000 0.0000", "-1.5920 2.7574 0.0000", "0.0000 0.0000 5.1846"], "supercell_matrix": [[3, -1, 1], [-2, -3, 2], [1, -2, -2]], "nearest_image_Å": 12.6}, "run_times": ["r²SCAN relaxation in VASP, with core levels and a triplet's single point, 3 runs (156 atoms): 650 to 1,252 s each on 16 vCPUs (AMD EPYC, Intel Xeon).", "r²SCAN relaxation of the perfect cell in VASP, with core levels (156 atoms): 701 s on 16 vCPUs (AMD EPYC).", "r²SCAN single point in VASP, and its Bader charges in critic2, 4 runs (156 atoms): 447 to 664 s each on 16 vCPUs (AMD EPYC, Intel Xeon).", "r²SCAN single points without a core hole and with each, in VASP, from a semilocal warm-up, 5 runs (156 atoms): 970 to 1,959 s each on 16 vCPUs (AMD EPYC).", "HSE06 single point without a core hole, in VASP, from a semilocal warm-up, 4 runs (156 atoms): 2,170 to 3,015 s each on 16 vCPUs (AMD EPYC, Intel Xeon).", "HSE06 single point with a core hole, in VASP, from a semilocal warm-up, 7 runs (156 atoms): 1,786 to 3,290 s each on 16 vCPUs (AMD EPYC, Intel Xeon).", "PBEsol single points without a core hole and with each, in VASP, from a semilocal warm-up, 5 runs (156 atoms): 486 to 1,023 s each on 16 vCPUs (AMD EPYC).", "PBEsol single point without a core hole, in VASP, from a semilocal warm-up (156 atoms): 181 s on 16 vCPUs (Intel Xeon)."]}